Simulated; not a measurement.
{"material": "amorphous Sr₀.₈Zr₀.₂O₁.₂ on GaN", "family": "amorphous insulators on GaN and silicon carbide", "design": {"channel": "GaN", "host": "Sr", "guest": "Zr", "share": 0.2, "nitrogen": 0}, "what": "one periodic stack of amorphous Sr₀.₈Zr₀.₂O₁.₂ and GaN(0001), with two interfaces", "formula": "Ga120Sr40Zr10H18N120O69", "method": "Quenched from the melt with the learned potential PET-MAD, and partly relaxed in r²SCAN with the channel's inner planes held. The barriers use this stack's line-up, HSE06 edges for the channel, and dielectric-dependent PBE0 edges for the vibrating glass. The channel is two mirrored halves, whose backs are capped with hydrogen and face each other across a gap.", "check_against_measurements": {"summary": "Barriers for holes were compared with 18 photoemission values from three groups, mostly of simple oxides on GaN. A change of insulator within one group's values was 0.63 eV off, against 1.03 eV for predicting no change, but among the metal oxides alone it was hardly better than predicting no change. Barriers for electrons failed the same check (1.6 eV off, no better than no change), and oxynitrides, the interface's own dipole and the other properties are unchecked.", "properties": {"barrier for holes": {"bar": "missed, with an error in a change of 0.63 eV, where 0.5 was allowed and predicting no change gives 1.03", "least_change_taken_as_resolved": "0.65 eV"}}, "failed": {"barrier for electrons": "an error in a change of 1.63 eV, against a bar of 0.50 and 1.60 for predicting no change"}}, "known_limit": "Against 12 measured cases on GaN and SiC, ten of this method's conduction edges were within about 0.8 eV, as often high as low. MgO's was about 3 eV too low, and that of an oxide of Al and Ti 1.5 eV too high. So a change in the barrier for electrons between insulators was no better than predicting none.", "caveats": ["By our own rule, a cell is partly crystallised if its cations' strongest Bragg peak is over half a perfect crystal's. Glassy ones have 0.15 to 0.4 of it, and some lie between.", "The hybrid's gaps of these glasses can miss those of real films by about 2 eV either way. Silica's is 9.9 eV against a measured 8.9 (Afanas'ev and Stesmans, 2000), and MgO's barriers on GaN are 2.3 eV for holes and 0.1 for electrons, against a measured 1.2 and 2.8 (Supardan and colleagues, 2019)."], "quench_ps": 13.8, "partly_crystallised": false, "strongest_bragg_peak_of_the_cations": 0.262, "barriers_ev": {"electrons": 0.511, "holes": 1.128}, "r2scan_gap_at_one_k_point_ev": 1.93, "largest_force_left_ev_angstrom": 0.121, "structure_from_learned_potential": {"lattice_angstrom": [[9.567, 5.524, 0.0], [-9.567, 5.524, 0.0], [0.0, 0.0, 52.428]], "sites_fractional": [["Ga", 0.004, 0.4994, 0.5281], ["Ga", 0.1813, 0.8362, 0.537], ["Ga", 0.9972, 0.9968, 0.5368], ["Ga", 0.1732, 0.3347, 0.5346], ["Ga", 0.334, 0.6633, 0.535], ["Ga", 0.3283, 0.1616, 0.5394], ["Ga", 0.503, 0.4981, 0.5367], ["Ga", 0.6694, 0.837, 0.5274], ["Ga", 0.5099, 0.0076, 0.536], ["Ga", 0.6724, 0.3347, 0.5384], ["Ga", 0.8503, 0.6717, 0.5368], ["Ga", 0.8379, 0.1727, 0.5352], ["N", 0.1708, 0.6664, 0.5222], ["N", 0.3424, 0.005, 0.5236], ["N", 0.1645, 0.1629, 0.5236], ["N", 0.3414, 0.5017, 0.5222], ["N", 0.4995, 0.8336, 0.5227], ["N", 0.5024, 0.3311, 0.5253], ["N", 0.6758, 0.6692, 0.525], ["N", 0.8356, 0.0051, 0.5221], ["N", 0.6735, 0.174, 0.5226], ["N", 0.8357, 0.5004, 0.5232], ["N", 0.011, 0.8365, 0.5237], ["N", 0.0064, 0.3344, 0.5216], ["Ga", 0.1687, 0.669, 0.4848], ["Ga", 0.3346, 0.0018, 0.4866], ["Ga", 0.1672, 0.1656, 0.4865], ["Ga", 0.3344, 0.4999, 0.4856], ["Ga", 0.4977, 0.8339, 0.4849], ["Ga", 0.4994, 0.3312, 0.4873], ["Ga", 0.6673, 0.6641, 0.4855], ["Ga", 0.8366, 0.0032, 0.4848], ["Ga", 0.6672, 0.1681, 0.486], ["Ga", 0.831, 0.4991, 0.4853], ["Ga", 0.0022, 0.8343, 0.4865], ["Ga", 0.001, 0.3318, 0.4845], ["N", 0.0, 0.5, 0.4734], ["N", 0.1667, 0.8333, 0.4734], ["N", 0.0, 0.0, 0.4734], ["N", 0.1667, 0.3333, 0.4734], ["N", 0.3333, 0.6667, 0.4734], ["N", 0.3333, 0.1667, 0.4734], ["N", 0.5, 0.5, 0.4734], ["N", 0.6667, 0.8333, 0.4734], ["N", 0.5, 0.0, 0.4734], ["N", 0.6667, 0.3333, 0.4734], ["N", 0.8333, 0.6667, 0.4734], ["N", 0.8333, 0.1667, 0.4734], ["Ga", 0.0, 0.5, 0.4361], ["Ga", 0.1667, 0.8333, 0.4361], ["Ga", 0.0, 0.0, 0.4361], ["Ga", 0.1667, 0.3333, 0.4361], ["Ga", 0.3333, 0.6667, 0.4361], ["Ga", 0.3333, 0.1667, 0.4361], ["Ga", 0.5, 0.5, 0.4361], ["Ga", 0.6667, 0.8333, 0.4361], ["Ga", 0.5, 0.0, 0.4361], ["Ga", 0.6667, 0.3333, 0.4361], ["Ga", 0.8333, 0.6667, 0.4361], ["Ga", 0.8333, 0.1667, 0.4361], ["N", 0.1667, 0.6667, 0.4239], ["N", 0.3333, 1.0, 0.4239], ["N", 0.1667, 0.1667, 0.4239], ["N", 0.3333, 0.5, 0.4239], ["N", 0.5, 0.8333, 0.4239], ["N", 0.5, 0.3333, 0.4239], ["N", 0.6667, 0.6667, 0.4239], ["N", 0.8333, 1.0, 0.4239], ["N", 0.6667, 0.1667, 0.4239], ["N", 0.8333, 0.5, 0.4239], ["N", 0.0, 0.8333, 0.4239], ["N", 1.0, 0.3333, 0.4239], ["Ga", 0.1667, 0.6667, 0.3866], ["Ga", 0.3333, 1.0, 0.3866], ["Ga", 0.1667, 0.1667, 0.3866], ["Ga", 0.3333, 0.5, 0.3866], ["Ga", 0.5, 0.8333, 0.3866], ["Ga", 0.5, 0.3333, 0.3866], ["Ga", 0.6667, 0.6667, 0.3866], ["Ga", 0.8333, 1.0, 0.3866], ["Ga", 0.6667, 0.1667, 0.3866], ["Ga", 0.8333, 0.5, 0.3866], ["Ga", 0.0, 0.8333, 0.3866], ["Ga", 1.0, 0.3333, 0.3866], ["N", 0.0, 0.5, 0.3743], ["N", 0.1667, 0.8333, 0.3743], ["N", 0.0, 0.0, 0.3743], ["N", 0.1667, 0.3333, 0.3743], ["N", 0.3333, 0.6667, 0.3743], ["N", 0.3333, 0.1667, 0.3743], ["N", 0.5, 0.5, 0.3743], ["N", 0.6667, 0.8333, 0.3743], ["N", 0.5, 0.0, 0.3743], ["N", 0.6667, 0.3333, 0.3743], ["N", 0.8333, 0.6667, 0.3743], ["N", 0.8333, 0.1667, 0.3743], ["Ga", 0.0, 0.5, 0.337], ["Ga", 0.1667, 0.8333, 0.337], ["Ga", 0.0, 0.0, 0.337], ["Ga", 0.1667, 0.3333, 0.337], ["Ga", 0.3333, 0.6667, 0.337], ["Ga", 0.3333, 0.1667, 0.337], ["Ga", 0.5, 0.5, 0.337], ["Ga", 0.6667, 0.8333, 0.337], ["Ga", 0.5, 0.0, 0.337], ["Ga", 0.6667, 0.3333, 0.337], ["Ga", 0.8333, 0.6667, 0.337], ["Ga", 0.8333, 0.1667, 0.337], ["N", 0.1667, 0.6667, 0.3248], ["N", 0.3333, 1.0, 0.3248], ["N", 0.1667, 0.1667, 0.3248], ["N", 0.3333, 0.5, 0.3248], ["N", 0.5, 0.8333, 0.3248], ["N", 0.5, 0.3333, 0.3248], ["N", 0.6667, 0.6667, 0.3248], ["N", 0.8333, 1.0, 0.3248], ["N", 0.6667, 0.1667, 0.3248], ["N", 0.8333, 0.5, 0.3248], ["N", 0.0, 0.8333, 0.3248], ["N", 1.0, 0.3333, 0.3248], ["H", 0.3333, 1.0, 0.3054], ["H", 0.1667, 0.1667, 0.3054], ["H", 0.3333, 0.5, 0.3054], ["H", 0.5, 0.8333, 0.3054], ["H", 0.6667, 0.6667, 0.3054], ["H", 0.6667, 0.1667, 0.3054], ["H", 0.8333, 0.5, 0.3054], ["H", 0.0, 0.8333, 0.3054], ["H", 1.0, 0.3333, 0.3054], ["Ga", 0.0046, 0.5061, 0.9968], ["Ga", 0.1617, 0.8388, 0.9977], ["Ga", 0.9756, 0.9822, 0.0044], ["Ga", 0.1532, 0.3224, 0.9994], ["Ga", 0.3426, 0.6672, 0.9976], ["Ga", 0.3279, 0.1696, 0.9975], ["Ga", 0.5116, 0.504, 0.9979], ["Ga", 0.6896, 0.837, 0.0029], ["Ga", 0.4921, 0.9933, 0.9993], ["Ga", 0.6651, 0.3349, 0.9953], ["Ga", 0.8325, 0.6677, 0.0107], ["Ga", 0.8235, 0.1636, 0.9983], ["N", 0.1737, 0.6731, 0.01], ["N", 0.3284, 0.0017, 0.0113], ["N", 0.1542, 0.1546, 0.0116], ["N", 0.3321, 0.4929, 0.0101], ["N", 0.511, 0.8324, 0.011], ["N", 0.4995, 0.3329, 0.0108], ["N", 0.6641, 0.6641, 0.0154], ["N", 0.8307, 0.0111, 0.016], ["N", 0.6583, 0.1673, 0.0108], ["N", 0.8331, 0.4987, 0.0112], ["N", 0.0009, 0.8319, 0.0154], ["N", 0.9923, 0.335, 0.0112], ["Ga", 0.1679, 0.6677, 0.0479], ["Ga", 0.3327, 0.0008, 0.0485], ["Ga", 0.1668, 0.1663, 0.049], ["Ga", 0.3333, 0.4991, 0.048], ["Ga", 0.5008, 0.8334, 0.0488], ["Ga", 0.5005, 0.333, 0.0481], ["Ga", 0.6629, 0.6657, 0.0518], ["Ga", 0.8328, 0.0023, 0.0516], ["Ga", 0.6654, 0.1667, 0.0482], ["Ga", 0.8331, 0.4947, 0.0495], ["Ga", 0.0037, 0.8356, 0.0519], ["Ga", 0.9987, 0.3331, 0.0485], ["N", 0.0, 0.5, 0.0617], ["N", 0.1667, 0.8333, 0.0617], ["N", 0.0, 0.0, 0.0617], ["N", 0.1667, 0.3333, 0.0617], ["N", 0.3333, 0.6667, 0.0617], ["N", 0.3333, 0.1667, 0.0617], ["N", 0.5, 0.5, 0.0617], ["N", 0.6667, 0.8333, 0.0617], ["N", 0.5, 0.0, 0.0617], ["N", 0.6667, 0.3333, 0.0617], ["N", 0.8333, 0.6667, 0.0617], ["N", 0.8333, 0.1667, 0.0617], ["Ga", 0.0, 0.5, 0.0991], ["Ga", 0.1667, 0.8333, 0.0991], ["Ga", 0.0, 0.0, 0.0991], ["Ga", 0.1667, 0.3333, 0.0991], ["Ga", 0.3333, 0.6667, 0.0991], ["Ga", 0.3333, 0.1667, 0.0991], ["Ga", 0.5, 0.5, 0.0991], ["Ga", 0.6667, 0.8333, 0.0991], ["Ga", 0.5, 0.0, 0.0991], ["Ga", 0.6667, 0.3333, 0.0991], ["Ga", 0.8333, 0.6667, 0.0991], ["Ga", 0.8333, 0.1667, 0.0991], ["N", 0.1667, 0.6667, 0.1113], ["N", 0.3333, 1.0, 0.1113], ["N", 0.1667, 0.1667, 0.1113], ["N", 0.3333, 0.5, 0.1113], ["N", 0.5, 0.8333, 0.1113], ["N", 0.5, 0.3333, 0.1113], ["N", 0.6667, 0.6667, 0.1113], ["N", 0.8333, 1.0, 0.1113], ["N", 0.6667, 0.1667, 0.1113], ["N", 0.8333, 0.5, 0.1113], ["N", 0.0, 0.8333, 0.1113], ["N", 1.0, 0.3333, 0.1113], ["Ga", 0.1667, 0.6667, 0.1486], ["Ga", 0.3333, 1.0, 0.1486], ["Ga", 0.1667, 0.1667, 0.1486], ["Ga", 0.3333, 0.5, 0.1486], ["Ga", 0.5, 0.8333, 0.1486], ["Ga", 0.5, 0.3333, 0.1486], ["Ga", 0.6667, 0.6667, 0.1486], ["Ga", 0.8333, 1.0, 0.1486], ["Ga", 0.6667, 0.1667, 0.1486], ["Ga", 0.8333, 0.5, 0.1486], ["Ga", 0.0, 0.8333, 0.1486], ["Ga", 1.0, 0.3333, 0.1486], ["N", 0.0, 0.5, 0.1608], ["N", 0.1667, 0.8333, 0.1608], ["N", 0.0, 0.0, 0.1608], ["N", 0.1667, 0.3333, 0.1608], ["N", 0.3333, 0.6667, 0.1608], ["N", 0.3333, 0.1667, 0.1608], ["N", 0.5, 0.5, 0.1608], ["N", 0.6667, 0.8333, 0.1608], ["N", 0.5, 0.0, 0.1608], ["N", 0.6667, 0.3333, 0.1608], ["N", 0.8333, 0.6667, 0.1608], ["N", 0.8333, 0.1667, 0.1608], ["Ga", 0.0, 0.5, 0.1982], ["Ga", 0.1667, 0.8333, 0.1982], ["Ga", 0.0, 0.0, 0.1982], ["Ga", 0.1667, 0.3333, 0.1982], ["Ga", 0.3333, 0.6667, 0.1982], ["Ga", 0.3333, 0.1667, 0.1982], ["Ga", 0.5, 0.5, 0.1982], ["Ga", 0.6667, 0.8333, 0.1982], ["Ga", 0.5, 0.0, 0.1982], ["Ga", 0.6667, 0.3333, 0.1982], ["Ga", 0.8333, 0.6667, 0.1982], ["Ga", 0.8333, 0.1667, 0.1982], ["N", 0.1667, 0.6667, 0.2104], ["N", 0.3333, 1.0, 0.2104], ["N", 0.1667, 0.1667, 0.2104], ["N", 0.3333, 0.5, 0.2104], ["N", 0.5, 0.8333, 0.2104], ["N", 0.5, 0.3333, 0.2104], ["N", 0.6667, 0.6667, 0.2104], ["N", 0.8333, 1.0, 0.2104], ["N", 0.6667, 0.1667, 0.2104], ["N", 0.8333, 0.5, 0.2104], ["N", 0.0, 0.8333, 0.2104], ["N", 1.0, 0.3333, 0.2104], ["H", 0.3333, 1.0, 0.2298], ["H", 0.1667, 0.1667, 0.2298], ["H", 0.3333, 0.5, 0.2298], ["H", 0.5, 0.8333, 0.2298], ["H", 0.6667, 0.6667, 0.2298], ["H", 0.6667, 0.1667, 0.2298], ["H", 0.8333, 0.5, 0.2298], ["H", 0.0, 0.8333, 0.2298], ["H", 1.0, 0.3333, 0.2298], ["O", 0.2969, 0.1435, 0.5736], ["Sr", 0.7146, 0.7491, 0.5899], ["O", 0.2884, 0.5547, 0.7406], ["O", 0.7994, 0.646, 0.9099], ["O", 0.9135, 0.1925, 0.6811], ["O", 0.3994, 0.1544, 0.8961], ["Zr", 0.7313, 0.3021, 0.8402], ["O", 0.867, 0.2113, 0.5689], ["O", 0.5128, 0.5476, 0.695], ["O", 0.3182, 0.1876, 0.9626], ["O", 0.795, 0.4601, 0.7045], ["O", 0.4491, 0.9498, 0.9654], ["O", 0.343, 0.8533, 0.7214], ["Sr", 0.7231, 0.6561, 0.8695], ["Zr", 0.7304, 0.4084, 0.7399], ["Sr", 0.8426, 0.5634, 0.7951], ["O", 0.1324, 0.5465, 0.6836], ["O", 0.5701, 0.0212, 0.5689], ["Sr", 0.187, 0.5949, 0.6398], ["O", 0.2243, 0.4045, 0.622], ["O", 0.7906, 0.1165, 0.9648], ["Sr", 0.8021, 0.0442, 0.8844], ["O", 0.7637, 0.8792, 0.8499], ["O", 0.7634, 0.0399, 0.6124], ["Sr", 0.0266, 0.1775, 0.5962], ["Sr", 0.7549, 0.7059, 0.7066], ["Sr", 0.0328, 0.8364, 0.6594], ["Zr", 0.0486, 0.3442, 0.8377], ["Zr", 0.3452, 0.5089, 0.5907], ["O", 0.6099, 0.3543, 0.8165], ["O", 0.7923, 0.7725, 0.6633], ["Sr", 0.1037, 0.334, 0.7087], ["Sr", 0.3468, 0.6131, 0.8819], ["O", 0.5536, 0.0852, 0.8525], ["Sr", 0.2671, 0.0348, 0.7195], ["O", 0.0238, 0.6688, 0.6227], ["O", 0.7117, 0.1709, 0.8085], ["Sr", 0.0916, 0.6785, 0.7205], ["O", 0.6809, 0.3941, 0.8685], ["Sr", 0.4931, 0.2971, 0.6005], ["O", 0.1327, 0.2242, 0.8491], ["Sr", 0.0927, 0.678, 0.8525], ["O", 0.8356, 0.8662, 0.9764], ["Sr", 0.6126, 0.4192, 0.9114], ["O", 0.0207, 0.285, 0.8015], ["O", 0.8342, 0.3502, 0.6179], ["Sr", 0.9247, 0.9615, 0.7466], ["Sr", 0.4452, 0.3092, 0.852], ["O", 0.7273, 0.5706, 0.7532], ["Sr", 0.8325, 0.9957, 0.6522], ["O", 0.9859, 0.1126, 0.9132], ["Sr", 0.9618, 0.3123, 0.9395], ["Zr", 0.8558, 0.532, 0.6011], ["O", 0.8709, 0.2428, 0.8581], ["Sr", 0.9732, 0.0026, 0.8228], ["O", 0.1891, 0.3571, 0.5686], ["O", 0.2921, 0.8139, 0.8818], ["O", 0.4772, 0.4883, 0.8815], ["O", 0.852, 0.3853, 0.7664], ["Sr", 0.224, 0.2239, 0.6557], ["Zr", 0.45, 0.0347, 0.6542], ["O", 0.0057, 0.5277, 0.9621], ["O", 0.463, 0.3245, 0.6457], ["Sr", 0.411, 0.852, 0.5972], ["Sr", 0.8354, 0.6356, 0.9538], ["O", 0.0792, 0.6812, 0.7698], ["Sr", 0.1052, 0.9172, 0.593], ["O", 0.0207, 0.8505, 0.7138], ["O", 0.6785, 0.3526, 0.9601], ["O", 0.5081, 0.5069, 0.5721], ["O", 0.1996, 0.4598, 0.9118], ["Zr", 0.4484, 0.0108, 0.8844], ["Sr", 0.1126, 0.4796, 0.7719], ["O", 0.8142, 0.9854, 0.7887], ["O", 0.2201, 0.828, 0.5699], ["Sr", 0.6162, 0.8953, 0.9491], ["O", 0.2694, 0.2534, 0.7067], ["Sr", 0.1954, 0.2545, 0.8938], ["O", 0.5735, 0.5509, 0.9648], ["O", 0.6904, 0.868, 0.7258], ["O", 0.4852, 0.6731, 0.6132], ["O", 0.2187, 0.0208, 0.7708], ["Sr", 0.8469, 0.3522, 0.6656], ["Sr", 0.2094, 0.7214, 0.9433], ["Sr", 0.6097, 0.9383, 0.8223], ["O", 0.3847, 0.8894, 0.7951], ["O", 0.3673, 0.6678, 0.9629], ["Sr", 0.3403, 0.4544, 0.9481], ["O", 0.5169, 0.0953, 0.6179], ["Sr", 0.4254, 0.4431, 0.7356], ["O", 0.7002, 0.3459, 0.5736], ["Sr", 0.483, 0.8328, 0.7531], ["Zr", 0.1904, 0.8556, 0.7889], ["O", 0.1057, 0.8417, 0.9645], ["Sr", 0.5709, 0.5819, 0.648], ["Sr", 0.3883, 0.6994, 0.695], ["O", 0.527, 0.2755, 0.739], ["O", 0.5811, 0.0013, 0.9085], ["O", 0.0572, 0.8179, 0.8189], ["Sr", 0.5111, 0.3161, 0.6886], ["O", 0.9425, 0.9609, 0.5701], ["O", 0.7104, 0.554, 0.6154], ["Sr", 0.7226, 0.0881, 0.7128], ["O", 0.6462, 0.0884, 0.7572], ["O", 0.3862, 0.8315, 0.6523], ["Sr", 0.4851, 0.1432, 0.9444], ["O", 0.3374, 0.654, 0.5695], ["Zr", 0.7147, 0.1663, 0.5949], ["Sr", 0.0633, 0.0466, 0.9505], ["O", 0.1992, 0.5391, 0.8452], ["O", 0.8729, 0.6645, 0.5715], ["O", 0.9489, 0.1977, 0.7451], ["O", 0.1218, 0.2893, 0.9653], ["O", 0.9219, 0.4671, 0.8294], ["O", 0.2886, 0.0383, 0.6698], ["Sr", 0.5094, 0.1597, 0.783], ["O", 0.0495, 0.0254, 0.6323], ["Zr", 0.8262, 0.1682, 0.7771], ["O", 0.6072, 0.1497, 0.6777]]}, "structure_after_r2scan": {"lattice_angstrom": [[9.567, 5.524, 0.0], [-9.567, 5.524, 0.0], [0.0, 0.0, 52.428]], "sites_fractional": [["Ga", 0.0019, 0.4985, 0.5287], ["Ga", 0.1774, 0.8337, 0.5371], ["Ga", 0.9945, 0.9952, 0.5368], ["Ga", 0.1703, 0.3323, 0.5346], ["Ga", 0.3307, 0.6608, 0.5347], ["Ga", 0.3243, 0.1586, 0.5394], ["Ga", 0.4987, 0.4952, 0.5368], ["Ga", 0.6679, 0.8364, 0.5278], ["Ga", 0.5063, 0.0057, 0.5358], ["Ga", 0.6683, 0.3326, 0.5385], ["Ga", 0.8463, 0.6696, 0.5371], ["Ga", 0.835, 0.1719, 0.5353], ["N", 0.1685, 0.6651, 0.522], ["N", 0.3389, 0.0024, 0.5235], ["N", 0.1621, 0.1612, 0.5235], ["N", 0.3382, 0.4994, 0.5222], ["N", 0.4975, 0.8318, 0.5228], ["N", 0.4992, 0.3292, 0.5252], ["N", 0.6722, 0.6672, 0.525], ["N", 0.8336, 0.0046, 0.5221], ["N", 0.6705, 0.1723, 0.5227], ["N", 0.8331, 0.4987, 0.5234], ["N", 0.0074, 0.8343, 0.5237], ["N", 0.0039, 0.3334, 0.5218], ["Ga", 0.1681, 0.6687, 0.485], ["Ga", 0.334, 0.0014, 0.4867], ["Ga", 0.1669, 0.1654, 0.4865], ["Ga", 0.3341, 0.4996, 0.4857], ["Ga", 0.4975, 0.8338, 0.4851], ["Ga", 0.4989, 0.3309, 0.4874], ["Ga", 0.667, 0.6639, 0.4858], ["Ga", 0.8363, 0.0032, 0.485], ["Ga", 0.6669, 0.168, 0.4861], ["Ga", 0.8308, 0.499, 0.4856], ["Ga", 0.0019, 0.8341, 0.4867], ["Ga", 0.0009, 0.3319, 0.4848], ["N", 0.0, 0.5, 0.4734], ["N", 0.1667, 0.8333, 0.4734], ["N", 0.0, 0.0, 0.4734], ["N", 0.1667, 0.3333, 0.4734], ["N", 0.3333, 0.6667, 0.4734], ["N", 0.3333, 0.1667, 0.4734], ["N", 0.5, 0.5, 0.4734], ["N", 0.6667, 0.8333, 0.4734], ["N", 0.5, 0.0, 0.4734], ["N", 0.6667, 0.3333, 0.4734], ["N", 0.8333, 0.6667, 0.4734], ["N", 0.8333, 0.1667, 0.4734], ["Ga", 0.0, 0.5, 0.4361], ["Ga", 0.1667, 0.8333, 0.4361], ["Ga", 0.0, 0.0, 0.4361], ["Ga", 0.1667, 0.3333, 0.4361], ["Ga", 0.3333, 0.6667, 0.4361], ["Ga", 0.3333, 0.1667, 0.4361], ["Ga", 0.5, 0.5, 0.4361], ["Ga", 0.6667, 0.8333, 0.4361], ["Ga", 0.5, 0.0, 0.4361], ["Ga", 0.6667, 0.3333, 0.4361], ["Ga", 0.8333, 0.6667, 0.4361], ["Ga", 0.8333, 0.1667, 0.4361], ["N", 0.1667, 0.6667, 0.4239], ["N", 0.3333, 1.0, 0.4239], ["N", 0.1667, 0.1667, 0.4239], ["N", 0.3333, 0.5, 0.4239], ["N", 0.5, 0.8333, 0.4239], ["N", 0.5, 0.3333, 0.4239], ["N", 0.6667, 0.6667, 0.4239], ["N", 0.8333, 1.0, 0.4239], ["N", 0.6667, 0.1667, 0.4239], ["N", 0.8333, 0.5, 0.4239], ["N", 0.0, 0.8333, 0.4239], ["N", 1.0, 0.3333, 0.4239], ["Ga", 0.1667, 0.6667, 0.3866], ["Ga", 0.3333, 1.0, 0.3866], ["Ga", 0.1667, 0.1667, 0.3866], ["Ga", 0.3333, 0.5, 0.3866], ["Ga", 0.5, 0.8333, 0.3866], ["Ga", 0.5, 0.3333, 0.3866], ["Ga", 0.6667, 0.6667, 0.3866], ["Ga", 0.8333, 1.0, 0.3866], ["Ga", 0.6667, 0.1667, 0.3866], ["Ga", 0.8333, 0.5, 0.3866], ["Ga", 0.0, 0.8333, 0.3866], ["Ga", 1.0, 0.3333, 0.3866], ["N", 0.0, 0.5, 0.3743], ["N", 0.1667, 0.8333, 0.3743], ["N", 0.0, 0.0, 0.3743], ["N", 0.1667, 0.3333, 0.3743], ["N", 0.3333, 0.6667, 0.3743], ["N", 0.3333, 0.1667, 0.3743], ["N", 0.5, 0.5, 0.3743], ["N", 0.6667, 0.8333, 0.3743], ["N", 0.5, 0.0, 0.3743], ["N", 0.6667, 0.3333, 0.3743], ["N", 0.8333, 0.6667, 0.3743], ["N", 0.8333, 0.1667, 0.3743], ["Ga", 0.0, 0.5, 0.337], ["Ga", 0.1667, 0.8333, 0.337], ["Ga", 0.0, 0.0, 0.337], ["Ga", 0.1667, 0.3333, 0.337], ["Ga", 0.3333, 0.6667, 0.337], ["Ga", 0.3333, 0.1667, 0.337], ["Ga", 0.5, 0.5, 0.337], ["Ga", 0.6667, 0.8333, 0.337], ["Ga", 0.5, 0.0, 0.337], ["Ga", 0.6667, 0.3333, 0.337], ["Ga", 0.8333, 0.6667, 0.337], ["Ga", 0.8333, 0.1667, 0.337], ["N", 0.1667, 0.6667, 0.3248], ["N", 0.3333, 1.0, 0.3248], ["N", 0.1667, 0.1667, 0.3248], ["N", 0.3333, 0.5, 0.3248], ["N", 0.5, 0.8333, 0.3248], ["N", 0.5, 0.3333, 0.3248], ["N", 0.6667, 0.6667, 0.3248], ["N", 0.8333, 1.0, 0.3248], ["N", 0.6667, 0.1667, 0.3248], ["N", 0.8333, 0.5, 0.3248], ["N", 0.0, 0.8333, 0.3248], ["N", 1.0, 0.3333, 0.3248], ["H", 0.3333, 1.0, 0.3054], ["H", 0.1667, 0.1667, 0.3054], ["H", 0.3333, 0.5, 0.3054], ["H", 0.5, 0.8333, 0.3054], ["H", 0.6667, 0.6667, 0.3054], ["H", 0.6667, 0.1667, 0.3054], ["H", 0.8333, 0.5, 0.3054], ["H", 0.0, 0.8333, 0.3054], ["H", 1.0, 0.3333, 0.3054], ["Ga", 0.0038, 0.5065, 0.997], ["Ga", 0.1614, 0.8394, 0.9976], ["Ga", 0.9755, 0.9826, 0.0043], ["Ga", 0.153, 0.3232, 0.9992], ["Ga", 0.3415, 0.6674, 0.9978], ["Ga", 0.3271, 0.1699, 0.9976], ["Ga", 0.5108, 0.5043, 0.9978], ["Ga", 0.6884, 0.8369, 0.0028], ["Ga", 0.492, 0.9939, 0.9993], ["Ga", 0.6647, 0.3347, 0.9953], ["Ga", 0.8325, 0.6678, 0.0106], ["Ga", 0.8229, 0.1631, 0.9984], ["N", 0.173, 0.6736, 0.0101], ["N", 0.3283, 0.0021, 0.0113], ["N", 0.1537, 0.1553, 0.0114], ["N", 0.3319, 0.4932, 0.01], ["N", 0.5103, 0.8327, 0.011], ["N", 0.4995, 0.3334, 0.0107], ["N", 0.6641, 0.6644, 0.0152], ["N", 0.8303, 0.0104, 0.0159], ["N", 0.6583, 0.1674, 0.0108], ["N", 0.8323, 0.4987, 0.0111], ["N", 0.0008, 0.8324, 0.0152], ["N", 0.9921, 0.335, 0.0111], ["Ga", 0.1679, 0.6679, 0.048], ["Ga", 0.3326, 0.0009, 0.0485], ["Ga", 0.1664, 0.1663, 0.049], ["Ga", 0.3332, 0.499, 0.048], ["Ga", 0.5009, 0.8335, 0.0488], ["Ga", 0.5004, 0.3331, 0.0481], ["Ga", 0.6628, 0.6657, 0.0517], ["Ga", 0.8328, 0.0024, 0.0516], ["Ga", 0.6654, 0.1667, 0.0482], ["Ga", 0.8329, 0.4947, 0.0496], ["Ga", 0.0038, 0.8357, 0.0517], ["Ga", 0.9985, 0.333, 0.0484], ["N", 0.0, 0.5, 0.0617], ["N", 0.1667, 0.8333, 0.0617], ["N", 0.0, 0.0, 0.0617], ["N", 0.1667, 0.3333, 0.0617], ["N", 0.3333, 0.6667, 0.0617], ["N", 0.3333, 0.1667, 0.0617], ["N", 0.5, 0.5, 0.0617], ["N", 0.6667, 0.8333, 0.0617], ["N", 0.5, 0.0, 0.0617], ["N", 0.6667, 0.3333, 0.0617], ["N", 0.8333, 0.6667, 0.0617], ["N", 0.8333, 0.1667, 0.0617], ["Ga", 0.0, 0.5, 0.0991], ["Ga", 0.1667, 0.8333, 0.0991], ["Ga", 0.0, 0.0, 0.0991], ["Ga", 0.1667, 0.3333, 0.0991], ["Ga", 0.3333, 0.6667, 0.0991], ["Ga", 0.3333, 0.1667, 0.0991], ["Ga", 0.5, 0.5, 0.0991], ["Ga", 0.6667, 0.8333, 0.0991], ["Ga", 0.5, 0.0, 0.0991], ["Ga", 0.6667, 0.3333, 0.0991], ["Ga", 0.8333, 0.6667, 0.0991], ["Ga", 0.8333, 0.1667, 0.0991], ["N", 0.1667, 0.6667, 0.1113], ["N", 0.3333, 1.0, 0.1113], ["N", 0.1667, 0.1667, 0.1113], ["N", 0.3333, 0.5, 0.1113], ["N", 0.5, 0.8333, 0.1113], ["N", 0.5, 0.3333, 0.1113], ["N", 0.6667, 0.6667, 0.1113], ["N", 0.8333, 1.0, 0.1113], ["N", 0.6667, 0.1667, 0.1113], ["N", 0.8333, 0.5, 0.1113], ["N", 0.0, 0.8333, 0.1113], ["N", 1.0, 0.3333, 0.1113], ["Ga", 0.1667, 0.6667, 0.1486], ["Ga", 0.3333, 1.0, 0.1486], ["Ga", 0.1667, 0.1667, 0.1486], ["Ga", 0.3333, 0.5, 0.1486], ["Ga", 0.5, 0.8333, 0.1486], ["Ga", 0.5, 0.3333, 0.1486], ["Ga", 0.6667, 0.6667, 0.1486], ["Ga", 0.8333, 1.0, 0.1486], ["Ga", 0.6667, 0.1667, 0.1486], ["Ga", 0.8333, 0.5, 0.1486], ["Ga", 0.0, 0.8333, 0.1486], ["Ga", 1.0, 0.3333, 0.1486], ["N", 0.0, 0.5, 0.1608], ["N", 0.1667, 0.8333, 0.1608], ["N", 0.0, 0.0, 0.1608], ["N", 0.1667, 0.3333, 0.1608], ["N", 0.3333, 0.6667, 0.1608], ["N", 0.3333, 0.1667, 0.1608], ["N", 0.5, 0.5, 0.1608], ["N", 0.6667, 0.8333, 0.1608], ["N", 0.5, 0.0, 0.1608], ["N", 0.6667, 0.3333, 0.1608], ["N", 0.8333, 0.6667, 0.1608], ["N", 0.8333, 0.1667, 0.1608], ["Ga", 0.0, 0.5, 0.1982], ["Ga", 0.1667, 0.8333, 0.1982], ["Ga", 0.0, 0.0, 0.1982], ["Ga", 0.1667, 0.3333, 0.1982], ["Ga", 0.3333, 0.6667, 0.1982], ["Ga", 0.3333, 0.1667, 0.1982], ["Ga", 0.5, 0.5, 0.1982], ["Ga", 0.6667, 0.8333, 0.1982], ["Ga", 0.5, 0.0, 0.1982], ["Ga", 0.6667, 0.3333, 0.1982], ["Ga", 0.8333, 0.6667, 0.1982], ["Ga", 0.8333, 0.1667, 0.1982], ["N", 0.1667, 0.6667, 0.2104], ["N", 0.3333, 1.0, 0.2104], ["N", 0.1667, 0.1667, 0.2104], ["N", 0.3333, 0.5, 0.2104], ["N", 0.5, 0.8333, 0.2104], ["N", 0.5, 0.3333, 0.2104], ["N", 0.6667, 0.6667, 0.2104], ["N", 0.8333, 1.0, 0.2104], ["N", 0.6667, 0.1667, 0.2104], ["N", 0.8333, 0.5, 0.2104], ["N", 0.0, 0.8333, 0.2104], ["N", 1.0, 0.3333, 0.2104], ["H", 0.3333, 1.0, 0.2298], ["H", 0.1667, 0.1667, 0.2298], ["H", 0.3333, 0.5, 0.2298], ["H", 0.5, 0.8333, 0.2298], ["H", 0.6667, 0.6667, 0.2298], ["H", 0.6667, 0.1667, 0.2298], ["H", 0.8333, 0.5, 0.2298], ["H", 0.0, 0.8333, 0.2298], ["H", 1.0, 0.3333, 0.2298], ["O", 0.2897, 0.1361, 0.5733], ["Sr", 0.7035, 0.7433, 0.5901], ["O", 0.2776, 0.5516, 0.742], ["O", 0.7892, 0.6453, 0.9089], ["O", 0.9042, 0.1805, 0.6804], ["O", 0.3935, 0.1558, 0.8965], ["Zr", 0.7181, 0.3027, 0.8385], ["O", 0.8571, 0.2097, 0.5691], ["O", 0.4927, 0.5363, 0.6953], ["O", 0.3154, 0.1864, 0.9628], ["O", 0.7587, 0.4171, 0.7044], ["O", 0.4521, 0.9535, 0.9653], ["O", 0.3184, 0.8405, 0.7224], ["Sr", 0.7109, 0.6536, 0.8683], ["Zr", 0.6995, 0.3587, 0.7394], ["Sr", 0.8293, 0.5529, 0.7914], ["O", 0.1079, 0.5343, 0.6849], ["O", 0.5575, 0.0166, 0.5691], ["Sr", 0.164, 0.5836, 0.6406], ["O", 0.2096, 0.4029, 0.6217], ["O", 0.7917, 0.1164, 0.9647], ["Sr", 0.7961, 0.044, 0.8842], ["O", 0.7473, 0.8771, 0.8498], ["O", 0.7508, 0.0338, 0.6117], ["Sr", 0.0135, 0.171, 0.5962], ["Sr", 0.7313, 0.6869, 0.7082], ["Sr", 0.0144, 0.8272, 0.6604], ["Zr", 0.0316, 0.3407, 0.8368], ["Zr", 0.3341, 0.5036, 0.5907], ["O", 0.5941, 0.3555, 0.8159], ["O", 0.7746, 0.7634, 0.6651], ["Sr", 0.084, 0.3236, 0.7102], ["Sr", 0.3392, 0.6173, 0.8806], ["O", 0.5317, 0.0922, 0.851], ["Sr", 0.2474, 0.0258, 0.7197], ["O", 0.0073, 0.6633, 0.6232], ["O", 0.6952, 0.1757, 0.8061], ["Sr", 0.0657, 0.6622, 0.7226], ["O", 0.6744, 0.3982, 0.8675], ["Sr", 0.4795, 0.2894, 0.6013], ["O", 0.112, 0.2199, 0.849], ["Sr", 0.0737, 0.6731, 0.853], ["O", 0.8347, 0.8665, 0.976], ["Sr", 0.6058, 0.418, 0.911], ["O", 0.0094, 0.284, 0.8004], ["O", 0.8181, 0.3433, 0.6182], ["Sr", 0.9039, 0.9475, 0.7478], ["Sr", 0.4358, 0.3037, 0.8519], ["O", 0.6995, 0.5276, 0.7524], ["Sr", 0.8149, 0.9841, 0.6513], ["O", 0.9819, 0.1176, 0.9131], ["Sr", 0.9581, 0.3136, 0.9398], ["Zr", 0.8405, 0.5255, 0.6016], ["O", 0.8487, 0.2318, 0.8559], ["Sr", 0.9567, 0.0022, 0.8221], ["O", 0.1811, 0.3481, 0.5687], ["O", 0.2802, 0.8142, 0.8805], ["O", 0.4647, 0.4849, 0.8814], ["O", 0.8701, 0.3943, 0.7635], ["Sr", 0.2027, 0.216, 0.656], ["Zr", 0.4319, 0.0166, 0.6544], ["O", 0.0029, 0.5277, 0.9623], ["O", 0.4417, 0.3241, 0.6454], ["Sr", 0.3989, 0.8441, 0.5971], ["Sr", 0.8309, 0.6375, 0.9535], ["O", 0.0699, 0.6881, 0.7716], ["Sr", 0.0936, 0.9093, 0.5935], ["O", 0.9974, 0.8347, 0.7152], ["O", 0.6757, 0.3513, 0.9599], ["O", 0.4982, 0.5015, 0.5721], ["O", 0.1943, 0.4674, 0.9115], ["Zr", 0.4364, 0.0101, 0.8836], ["Sr", 0.1211, 0.5001, 0.7758], ["O", 0.7901, 0.9889, 0.7884], ["O", 0.2079, 0.8209, 0.5702], ["Sr", 0.6152, 0.8967, 0.9489], ["O", 0.2477, 0.2435, 0.706], ["Sr", 0.1893, 0.2617, 0.893], ["O", 0.5699, 0.5508, 0.9645], ["O", 0.6671, 0.8513, 0.7283], ["O", 0.4775, 0.6691, 0.6123], ["O", 0.1979, 0.0208, 0.7728], ["Sr", 0.8294, 0.3355, 0.6654], ["Sr", 0.2056, 0.7184, 0.943], ["Sr", 0.6014, 0.9474, 0.8216], ["O", 0.3762, 0.8959, 0.7946], ["O", 0.365, 0.669, 0.963], ["Sr", 0.3386, 0.4585, 0.9475], ["O", 0.5019, 0.0852, 0.6186], ["Sr", 0.4101, 0.429, 0.7358], ["O", 0.6887, 0.3412, 0.5738], ["Sr", 0.4669, 0.8333, 0.753], ["Zr", 0.1785, 0.8602, 0.7908], ["O", 0.1063, 0.8423, 0.9643], ["Sr", 0.5526, 0.577, 0.6484], ["Sr", 0.3618, 0.6814, 0.6965], ["O", 0.4887, 0.2523, 0.738], ["O", 0.5706, 0.9941, 0.9065], ["O", 0.0464, 0.8221, 0.8208], ["Sr", 0.4896, 0.3006, 0.6876], ["O", 0.936, 0.9579, 0.5698], ["O", 0.6958, 0.5485, 0.6158], ["Sr", 0.7136, 0.0707, 0.7112], ["O", 0.6496, 0.1362, 0.7527], ["O", 0.3663, 0.8137, 0.6528], ["Sr", 0.4802, 0.1426, 0.9441], ["O", 0.324, 0.6463, 0.5692], ["Zr", 0.7018, 0.161, 0.5948], ["Sr", 0.0618, 0.0493, 0.9503], ["O", 0.1836, 0.5347, 0.8447], ["O", 0.8633, 0.6595, 0.5718], ["O", 0.924, 0.1703, 0.7436], ["O", 0.1224, 0.2925, 0.965], ["O", 0.9106, 0.4635, 0.828], ["O", 0.2755, 0.0304, 0.6699], ["Sr", 0.4853, 0.1586, 0.7829], ["O", 0.0298, 0.0137, 0.6324], ["Zr", 0.8222, 0.1807, 0.7753], ["O", 0.5917, 0.1281, 0.6771]]}, "definitions": "The barrier for holes is the channel's valence edge less the insulator's, and that for electrons is the insulator's conduction edge less the channel's. By our own rule, the glass's valence edge passes over one filled level for every 20 anions, which in oxides usually puts it 0.2 to 0.7 eV under the highest, and with nitrogen can put it further. Its conduction edge passes over up to as many empty levels that are spread over fewer than ten atoms.", "run_times": ["r²SCAN and HSE06 on the channel's crystal (4 atoms): 11 s on 16 vCPUs (Intel Xeon).", "melt, quench and vibrations of the glass with PET-MAD, 6 runs (99 atoms): 1,773 to 1,857 s each on 4 vCPUs (AMD EPYC).", "r²SCAN relaxation of the glass in the DFT code, 6 runs (99 atoms): 308 to 1,218 s each on 16 vCPUs (AMD EPYC, Intel Xeon).", "levels of the glass in the DFT code, once with HSE06 and twice with dielectric-dependent PBE0, 6 runs (99 atoms): 259 to 737 s each on 16 vCPUs (AMD EPYC, Intel Xeon).", "melt and quench of the insulator on the channel with PET-MAD, 10 runs (287 atoms): 1,394 to 1,712 s each on 16 vCPUs (AMD EPYC).", "r²SCAN relaxation of the stack in the DFT code, 10 runs (377 atoms): 481 to 1,239 s each on 16 vCPUs (AMD EPYC, Intel Xeon)."]}